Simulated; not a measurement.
{"formula": "Sc3PdAu2In3", "space_group": "P-62m", "property": "plasma frequency and Fermi velocity", "method": {"name": "r²SCAN", "program": "The DFT code and BoltzTraP2 26.3.1", "known_error": "In our tests on 28 metals, its plasma frequencies missed the measured ones by 13% in the median and were mostly too high, most of all in the magnets Fe and FeSn, at 1.7 and 2.6 times the measured."}, "notes": ["BoltzTraP2 interpolated the bands from 120 irreducible k-points. The sums over the Fermi surface are at 300 K, without spin–orbit coupling. The plasma frequency is Drude's, unscreened. All electrons are taken to have one mean free path λ, which isn't calculated. Correlations that make electrons heavier are left out."], "caution": "Some of these results are doubtful; see the notes after them.", "values": {"plasma_frequency_eV": 3.09, "rms_fermi_velocity_1e5_m_per_s": 4.4, "resistivity_times_mean_free_path_1e-16_ohm_m2": 24.2, "lowest_plasma_frequency_eV": 1.39, "highest_plasma_frequency_eV": 4.98, "resistivity_times_mean_free_path_along_best_axis_1e-16_ohm_m2": 9.9, "resistivity_times_mean_free_path_along_worst_axis_1e-16_ohm_m2": 87.6}, "structure": {"cell": {"a": 7.681, "c": 3.505}, "sites": [["Sc", "3f", 0.3947, 0, 0], ["Pd", "1a", 0, 0, 0], ["Au", "2d", "1/3", "2/3", 0.5], ["In", "3g", 0.7304, 0, 0.5]], "relaxed_in": "r²SCAN", "starting_structure": "a calculated one from the Open Quantum Materials Database"}, "ground_state": {"method": "r²SCAN", "program": "dft", "energy_above_hull_meV_per_atom": 0, "magnetic_order": "none"}, "notes_on_the_results": {"notes": ["The plasma frequency is 1.39 eV in the ab plane and 4.98 along c, with a root mean square of 3.09. On their own k-mesh, these sums have 0.38 states per eV and atom at the Fermi level.", "The resistivity times λ is 87.6 × 10⁻¹⁶ Ω m² in the ab plane and 9.90 along c, with a harmonic mean of 24.2.", "Its free electrons move almost only along one direction. Such a metal often opens a gap by a Peierls distortion, which needs a larger cell or less symmetry than the relaxation allows."]}, "run_times": {"this_property": ["r²SCAN single point with band energies, 2 runs (9 atoms, 275 k-points): 22 s (bands at 49 k-points) and 36 s (bands at 120 k-points) on 4 vCPUs (AMD EPYC).", "r²SCAN single point with band energies (9 atoms, 275 k-points, bands at 320 k-points): 19 s on 16 vCPUs (AMD EPYC).", "BoltzTraP2, band interpolation and Boltzmann transport, 2 runs (9 atoms, 5 bands): 5 s (120 irreducible k-points) and 8 s (49 irreducible k-points) on 4 vCPUs (AMD EPYC).", "Together these used 9.8 vCPU-minutes."]}}